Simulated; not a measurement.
{"formula": "Na2ZnP2O7", "space_group": "P4_2/mnm", "property": "electronic permittivity and Born charges", "method": {"name": "HSE06 perturbation theory, with the ions held, on the structure from r²SCAN", "program": "dft", "known_error": "In our tests of HSE06 on 19 crystals without moments, the electronic permittivity was typically 2% from the measured one, and at worst 35% too low."}, "notes": ["The indices and the reflectance, at normal incidence, hold well below the gap and above the vibrations, and the polarisability is by Clausius and Mossotti's relation. A single permittivity is a mean over directions, and the single index and the reflectance follow from the mean electronic permittivity. The principal indices are listed lowest first, and the birefringence is their spread.", "Tensors have x along a and y in the plane of a and b, and a Born tensor is that of the atom at its site's listed position, with a row for each direction of the field. An element's sites are numbered in the structure's order.", "The remaining notes are on the crystal's structure and ground state.", "A real form can lie above another if it is made at high pressure or temperature. DFT can also misrank two forms, as r²SCAN puts rutile above anatase, and hcp Co above bcc.", "The gap in r²SCAN is typically 20 to 30% too narrow, by our tests."], "caution": "Some of these results are doubtful; see the notes after them.", "structure": {"cell": {"a": 7.717, "c": 10.242}, "sites": [["Na", "4f", 0.1442, 0.1442, 0], ["Na", "4g", 0.3066, 0.6934, 0], ["Zn", "4d", 0, 0.5, 0.25], ["P", "8j", 0.3612, 0.3612, 0.2096], ["O", "4e", 0, 0, 0.3476], ["O", "8j", 0.3633, 0.3633, 0.3561], ["O", "16k", 0.0808, 0.692, 0.3547]], "relaxed_in": "r²SCAN", "starting_structure": "a calculated one from the Materials Project"}, "values": {"electronic_permittivity": 2.35, "refractive_index": 1.53, "principal_refractive_indices": [1.489, 1.553, 1.553], "birefringence": 0.064, "reflectance_below_the_gap": 0.044, "electronic_polarisability_Å3_per_formula_unit": 11.3, "electronic_permittivity_tensor": [[2.41, 0, 0], [0, 2.41, 0], [0, 0, 2.22]], "born_charges_e": [{"site": "Na1", "mean": 1.17, "tensor": [[1.09, 0.11, 0], [0.11, 1.09, 0], [0, 0, 1.34]]}, {"site": "Na2", "mean": 1.15, "tensor": [[1.07, -0.07, 0], [-0.07, 1.07, 0], [0, 0, 1.32]]}, {"site": "Zn", "mean": 2.05, "tensor": [[2.39, -0.07, 0], [0.07, 2.39, 0], [0, 0, 1.37]]}, {"site": "P", "mean": 3.22, "tensor": [[3.52, 0.08, -0.07], [0.08, 3.52, -0.07], [0.02, 0.02, 2.6]]}, {"site": "O1", "mean": -1.78, "tensor": [[-2.14, 1.19, 0], [1.19, -2.14, 0], [0, 0, -1.05]]}, {"site": "O2", "mean": -1.39, "tensor": [[-1.2, -0.01, 0.06], [-0.01, -1.2, 0.06], [-0.02, -0.02, -1.77]]}, {"site": "O3", "mean": -1.56, "tensor": [[-1.28, -0.34, 0.03], [-0.43, -2.25, 0.17], [0.02, 0.07, -1.16]]}]}, "ground_state": {"method": "r²SCAN", "program": "dft", "energy_above_hull_meV_per_atom": 9, "magnetic_order": "none"}, "notes_on_the_results": {"notes": ["The structure's stability wasn't tested in HSE06. In r²SCAN a vibration at Γ is imaginary, at 91i cm⁻¹.", "The remaining notes are on the crystal's structure and ground state.", "The crystal lies 9 meV per atom above another structure of this formula, one from the Materials Project in space group P2_1/c."]}, "run_times": {"this_property": ["HSE06 single point (48 atoms, 4 k-points): 25 s on 16 vCPUs (Intel Xeon).", "HSE06 DFPT permittivity and Born charges with their ground state (48 atoms, 4 k-points, further k-points of its own for the field's response): 61 s on 16 vCPUs (AMD EPYC).", "Together these used 23 vCPU-minutes."]}}